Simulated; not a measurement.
{"formula": "C11H14BrNO3", "space_group": "P2_1", "property": "electric field gradients and quadrupole couplings", "method": {"name": "r²SCAN+rVV10", "program": "dft", "known_error": "In our tests on 74 crystals, 83 quadrupole couplings of various elements lay typically 10% from the measured ones, and within 25% four times in five, though small ones can be far off."}, "notes": ["The gradients are for atoms at rest. Vzz is the tensor's principal value of largest size. A coupling is the size of eQVzz/h, for the isotope's tabulated quadrupole moment Q (Stone, IAEA, INDC(NDS)-0833, 2021). A site's number counts its element's sites in the structure's order.", "Our tests had no ²H, and no ¹⁴N in a molecule. Where water or a CH₃, NH₃ or NH₄ group turns, a measured coupling is an average, and can be far smaller.", "The remaining notes are on the crystal's structure and ground state.", "In a crystal of molecules, the gap in r²SCAN+rVV10 was typically 35 to 45% narrower than by G₀W₀ in our tests."], "caution": "Some of these results are doubtful; see the notes after them.", "values": {"sites": {"C1": {"Vzz_1e21_V_per_m2": 0.77, "asymmetry": 0.64}, "C2": {"Vzz_1e21_V_per_m2": -4.14, "asymmetry": 0.99}, "C3": {"Vzz_1e21_V_per_m2": 4.12, "asymmetry": 0.23}, "C4": {"Vzz_1e21_V_per_m2": 3.31, "asymmetry": 0.43}, "C5": {"Vzz_1e21_V_per_m2": 3.07, "asymmetry": 0.29}, "C6": {"Vzz_1e21_V_per_m2": 0.63, "asymmetry": 0.16}, "C7": {"Vzz_1e21_V_per_m2": 1.06, "asymmetry": 0.73}, "C8": {"Vzz_1e21_V_per_m2": -3.39, "asymmetry": 0.86}, "C9": {"Vzz_1e21_V_per_m2": 2.47, "asymmetry": 0.43}, "C10": {"Vzz_1e21_V_per_m2": 2.02, "asymmetry": 0.5}, "C11": {"Vzz_1e21_V_per_m2": -4.01, "asymmetry": 0.02}, "H1": {"Vzz_1e21_V_per_m2": 2.54, "asymmetry": 0.06, "isotope": "2H", "quadrupole_coupling_size_MHz": 0.176, "highest_NQR_line_MHz": 0.134}, "H2": {"Vzz_1e21_V_per_m2": 2.72, "asymmetry": 0.03, "isotope": "2H", "quadrupole_coupling_size_MHz": 0.188, "highest_NQR_line_MHz": 0.142}, "H3": {"Vzz_1e21_V_per_m2": 2.85, "asymmetry": 0.03, "isotope": "2H", "quadrupole_coupling_size_MHz": 0.197, "highest_NQR_line_MHz": 0.149}, "H4": {"Vzz_1e21_V_per_m2": 3.53, "asymmetry": 0.14, "isotope": "2H", "quadrupole_coupling_size_MHz": 0.244, "highest_NQR_line_MHz": 0.191}, "H5": {"Vzz_1e21_V_per_m2": 2.82, "asymmetry": 0.04, "isotope": "2H", "quadrupole_coupling_size_MHz": 0.195, "highest_NQR_line_MHz": 0.148}, "H6": {"Vzz_1e21_V_per_m2": 2.54, "asymmetry": 0.02, "isotope": "2H", "quadrupole_coupling_size_MHz": 0.176, "highest_NQR_line_MHz": 0.133}, "H7": {"Vzz_1e21_V_per_m2": 2.84, "asymmetry": 0.03, "isotope": "2H", "quadrupole_coupling_size_MHz": 0.196, "highest_NQR_line_MHz": 0.149}, "H8": {"Vzz_1e21_V_per_m2": 2.81, "asymmetry": 0.03, "isotope": "2H", "quadrupole_coupling_size_MHz": 0.194, "highest_NQR_line_MHz": 0.147}, "H9": {"Vzz_1e21_V_per_m2": 2.64, "asymmetry": 0.03, "isotope": "2H", "quadrupole_coupling_size_MHz": 0.182, "highest_NQR_line_MHz": 0.138}, "H10": {"Vzz_1e21_V_per_m2": 2.51, "asymmetry": 0.04, "isotope": "2H", "quadrupole_coupling_size_MHz": 0.174, "highest_NQR_line_MHz": 0.132}, "H11": {"Vzz_1e21_V_per_m2": 2.81, "asymmetry": 0.04, "isotope": "2H", "quadrupole_coupling_size_MHz": 0.194, "highest_NQR_line_MHz": 0.147}, "H12": {"Vzz_1e21_V_per_m2": 2.72, "asymmetry": 0.03, "isotope": "2H", "quadrupole_coupling_size_MHz": 0.188, "highest_NQR_line_MHz": 0.143}, "H13": {"Vzz_1e21_V_per_m2": 2.76, "asymmetry": 0.07, "isotope": "2H", "quadrupole_coupling_size_MHz": 0.191, "highest_NQR_line_MHz": 0.147}, "H14": {"Vzz_1e21_V_per_m2": 2.64, "asymmetry": 0.05, "isotope": "2H", "quadrupole_coupling_size_MHz": 0.183, "highest_NQR_line_MHz": 0.139}, "O1": {"Vzz_1e21_V_per_m2": -19.0, "asymmetry": 0.84, "isotope": "17O", "quadrupole_coupling_size_MHz": 11.8, "highest_NQR_line_MHz": 3.2}, "O2": {"Vzz_1e21_V_per_m2": -19.1, "asymmetry": 0.92, "isotope": "17O", "quadrupole_coupling_size_MHz": 11.8, "highest_NQR_line_MHz": 3.16}, "O3": {"Vzz_1e21_V_per_m2": 16.2, "asymmetry": 1.0, "isotope": "17O", "quadrupole_coupling_size_MHz": 10.0, "highest_NQR_line_MHz": 2.65}, "N": {"Vzz_1e21_V_per_m2": -7.91, "asymmetry": 0.06, "isotope": "14N", "quadrupole_coupling_size_MHz": 3.91, "highest_NQR_line_MHz": 2.99}, "Br": {"Vzz_1e21_V_per_m2": 72.7, "asymmetry": 0.11, "Vzz_axis": "towards a neighbouring C", "isotope": "79Br", "quadrupole_coupling_size_MHz": 543, "highest_NQR_line_MHz": 272}}}, "structure": {"cell": {"a": 9.877, "b": 5.746, "c": 11.306, "beta": 114.67}, "sites": [["C", "2a", 0.0332, 0, 0.1817], ["C", "2a", 0.0504, 0.7428, 0.214], ["C", "2a", 0.09, 0.0348, 0.6973], ["C", "2a", 0.1769, 0.06, 0.8442], ["C", "2a", 0.1788, 0.0848, 0.6184], ["C", "2a", 0.2017, 0.6518, 0.2339], ["C", "2a", 0.2553, 0.3215, 0.6504], ["C", "2a", 0.2908, 0.2507, 0.8776], ["C", "2a", 0.3287, 0.3648, 0.7939], ["C", "2a", 0.366, 0.337, 0.5867], ["C", "2a", 0.4318, 0.5659, 0.5997], ["H", "2a", 0.041, 0.8609, 0.6729], ["H", "2a", 0.048, 0.0316, 0.0927], ["H", "2a", 0.0768, 0.5602, 0.8317], ["H", "2a", 0.0732, 0.9261, 0.448], ["H", "2a", 0.1173, 0.098, 0.2611], ["H", "2a", 0.1694, 0.4548, 0.6048], ["H", "2a", 0.2102, 0.4656, 0.2539], ["H", "2a", 0.2205, 0.6826, 0.1468], ["H", "2a", 0.2304, 0.898, 0.892], ["H", "2a", 0.2653, 0.9496, 0.6437], ["H", "2a", 0.2871, 0.7431, 0.3157], ["H", "2a", 0.3076, 0.2973, 0.483], ["H", "2a", 0.4137, 0.499, 0.8289], ["H", "2a", 0.4544, 0.2072, 0.6284], ["O", "2a", 0.0263, 0.7028, 0.3305], ["O", "2a", 0.0615, 0.1077, 0.885], ["O", "2a", 0.0868, 0.0836, 0.4835], ["N", "2a", 0.4811, 0.7515, 0.6123], ["Br", "2a", 0.3811, 0.327, 0.0581]], "relaxed_in": "r²SCAN+rVV10", "starting_structure": "a measured one from the Crystallography Open Database"}, "ground_state": {"method": "r²SCAN+rVV10", "program": "dft", "energy_above_hull_meV_per_atom": 271, "magnetic_order": "none"}, "notes_on_the_results": {"notes": ["Among the atoms of Br, Vzz lies along 2 different directions.", "By Löwdin's projections, Br's p orbital along the axis of Vzz holds 1.21 electrons, and the two across it 1.94 each on average. These counts move charge from anions to cations, so they compare only between sites with like neighbours, and to about 0.03 electron. In our tests such counts followed large changes of a gradient, but not always those of about 10%.", "Where the asymmetry is near 1, Vzz's sign and axis say little.", "The remaining notes are on the crystal's structure and ground state.", "Its volume ends 6% smaller than in the measured structure from which it began. The calculation leaves out thermal and zero-point expansion."]}, "run_times": {"this_property": ["r²SCAN+rVV10 single point with electric field gradients (60 atoms, 80 k-points): 29 s on 16 vCPUs (AMD EPYC).", "r²SCAN+rVV10 single point (60 atoms, 80 k-points): 39 s on 16 vCPUs (AMD EPYC).", "Together these used 18 vCPU-minutes."]}}